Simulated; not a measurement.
{"material": "R-3m PtCoO₂(0001) on Pm-3m NdZn(110)", "family": "joints between two conductors", "design": {"substrate": "NdZn", "film": "PtCoO2", "fit": 1}, "method": "One abrupt interface between two stoichiometric slabs in vacuum, at 0 K, with the film strained to the substrate. Indices are on the axes of each space group's standard setting. Each crystal was relaxed beforehand in r²SCAN+rVV10 in VASP. The learned potential PET-MAD ranked its faces and endings, and with D3 chose the arrangement, and but for magnetic metals and some other magnets set the film's thinning and inner displacements and each slab's far face, which DFT holds as they are. r²SCAN+rVV10 in our DFT code (PAW, 480 eV, dipole correction) relaxed up to 6 Å on each side of the interface, and the same atoms of each slab alone, for up to three pairs of endings. The values are those of the pair with the highest work of separation less the cost of its two cuts, which is the potential's less what the bare slabs gain in DFT.", "check_against_measurements": {"summary": "The works were compared with published values for 30 pairs. The 6 pairs of solid elements, whose values rest on estimated surface energies, were 0.27 J/m² off (root mean square), but the 24 of a metal on a carbide, nitride or boride, mostly measured as liquid drops and then raised by 28% (the median by which the solid metals' calculated surface energies exceed their liquids' measured surface tensions), were 1.3 J/m² too high on average, and their differences hardly beat predicting none (1.15 against 1.26 J/m²). The work functions of 41 faces, nearly all of elements, were 0.31 eV off, and 0.11 eV too low on average. Works between other compounds, and the distance, are unchecked. About a fifth of the library was added after this comparison: most of its magnets, ordered alloys and semimetals, every crystal of over 24 atoms, and those with Pr, Nd or a noble gas.", "properties": {"work of separation": {"bar": "missed, with an error in a change of 1.18 J/m², against a bar of 0.45 and 1.44 for predicting no change", "least_change_taken_as_resolved": "1.45 J/m²"}, "contact potential": {"bar": "missed, with an error in a change of 0.41 eV, against a bar of 0.30 and 0.82 for predicting no change", "least_change_taken_as_resolved": "0.45 eV"}}}, "warnings": ["The 4f electrons of Nd are held in the core, as for a trivalent atom, by pslibrary's PAW files with an added f projector that was set by agreement with VASP.", "Nothing tests how far the two crystals would react in time, or whether this interface could be grown. Other faces, endings or oxygen contents can give very different values."], "substrate": {"formula": "NdZn", "space_group": "Pm-3m", "lattice_lengths_A": [3.652, 3.652, 3.652], "face": "(110)", "cells_in_the_ending": 1, "outer_planes_before_relaxing": "NdZn, NdZn at 2.6 Å", "on_the_relaxed_bare_face": "each element's outermost atom lies at a depth of 0.0 Å for Nd and 0.0 Å for Zn", "bare_work_function_eV": 3.47}, "film": {"formula": "PtCoO2", "space_group": "R-3m", "lattice_lengths_A": [2.815, 2.815, 17.819], "face": "(0001)", "cells_in_the_ending": 1, "outer_planes_before_relaxing": "Pt, O at 2.0 Å, Co at 3.0 Å", "on_the_relaxed_bare_face": "each element's outermost atom lies at a depth of 0.0 Å for Pt, 2.0 Å for O and 3.0 Å for Co", "note": "The lattice lengths are the unstrained crystal's, and the bare levels the strained film's.", "bare_work_function_eV": 5.22}, "fit": "11 cells of PtCoO₂(0001) on 4 of NdZn(110), with [41-50] along [001], in 75.4 Å² and 128 atoms; the film is strained by +3.2% and −3.2% in the plane and +0.3% along its normal", "values": {"work_of_separation_J_per_m2": 5.32, "shortest_distance_across_A": 2.47, "contact_potential_eV": 1.75}, "standard_errors": {}, "definitions": {"work_of_separation_J_per_m2": "The energy to part the interface into two relaxed slabs, with the film still strained.", "shortest_distance_across_A": "The shortest distance between an atom of the substrate and one of the film.", "contact_potential_eV": "The film's work function less the substrate's, on the bare faces that join."}, "search": ["the learned potential PET-MAD, with D3's dispersion, relaxed 32 placings of 2 pairs of endings, and has a work of separation of 4.86 J/m² for this one", "NdZn ends, before relaxing and in one cell of its face, in NdZn, NdZn at 2.6 Å", "PtCoO₂ ends, before relaxing and in one cell of its face, in Pt, O at 2.0 Å, Co at 3.0 Å", "the potential has no spin, and was given La in place of Nd"], "other_endings": ["in the same DFT with PtCoO₂ ending in O, Co at 1.0 Å, O at 1.9 Å, which ranks 1.00 J/m² behind: contact potential +4.43 eV and work of separation 4.42 J/m², with a bare work function of 7.90 eV for PtCoO₂ and O–Zn nearest across (its joined cell's furthest atom, of Nd, moved 0.92 Å; less sure, for a slab that may have changed form)"], "bonding": "shortest distance across 2.47 Å (Pt–Zn, the film's atom first); contacts within 1.17 times their covalent radii and 0.7 Å of both atoms' shortest: Pt–Zn 15.9 per nm² at 2.47–2.82 Å, Pt–Nd 15.9 per nm² at 2.64–3.11 Å", "structure": {"cell_A": [[7.304, 0.0, 0.0], [0.0, 10.329, 0.0], [0.0, 0.0, 38.4]], "symbols": "Nd Zn Nd Zn Nd Zn Nd Zn Nd Zn Nd Zn Nd Zn Nd Zn Nd Zn Nd Zn Nd Zn Nd Zn Nd Zn Nd Zn Nd Zn Nd Zn Nd Zn Nd Zn Nd Zn Nd Zn O Co O Pt O Co O Pt O Co O Pt O Co O Pt O Co O Pt O Co O Pt O Co O Pt O Co O Pt O Co O Pt O Co O Pt O Co O Pt O Co O Pt O Co O Pt O Co O Pt O Co O Pt O Co O Pt O Co O Pt O Co O Pt O Co O Pt O Co O Pt O Co O Pt O Co O Pt", "substrate_atoms": 40, "positions_from_the_learned_potential_A": [[0.0, 10.31, 7.64], [1.83, 2.57, 7.92], [7.3, 2.58, 10.48], [1.83, 0.0, 10.19], [0.0, 0.0, 13.06], [1.83, 2.58, 13.06], [7.29, 2.73, 15.76], [1.6, 10.3, 15.64], [0.07, 0.66, 18.45], [2.36, 2.73, 18.73], [0.0, 5.15, 7.64], [1.83, 7.73, 7.92], [7.3, 7.75, 10.48], [1.83, 5.17, 10.19], [0.0, 5.16, 13.06], [1.83, 7.75, 13.06], [7.22, 7.58, 15.8], [2.04, 5.15, 15.7], [0.03, 4.95, 18.7], [1.46, 7.78, 18.7], [3.65, 10.31, 7.64], [5.48, 2.57, 7.92], [3.65, 2.58, 10.48], [5.48, 0.0, 10.19], [3.65, 0.0, 13.06], [5.48, 2.58, 13.06], [3.62, 2.39, 15.79], [5.68, 10.31, 15.66], [3.75, 9.85, 18.48], [4.98, 2.57, 18.67], [3.65, 5.15, 7.64], [5.48, 7.73, 7.92], [3.65, 7.75, 10.48], [5.48, 5.17, 10.19], [3.65, 5.16, 13.06], [5.48, 7.75, 13.06], [3.57, 7.91, 15.74], [5.24, 5.13, 15.67], [3.82, 5.57, 18.61], [6.17, 7.96, 18.72], [7.23, 5.53, 30.76], [1.01, 4.28, 29.89], [2.09, 3.03, 28.88], [2.09, 3.03, 26.91], [2.1, 3.03, 24.92], [7.15, 5.54, 23.95], [0.93, 4.3, 23.0], [1.25, 4.06, 20.84], [1.91, 7.4, 30.76], [3.0, 6.15, 29.89], [4.08, 4.91, 28.88], [4.08, 4.91, 26.91], [4.08, 4.9, 24.92], [1.83, 7.42, 23.95], [2.92, 6.17, 23.0], [2.62, 6.39, 20.81], [4.57, 6.46, 30.76], [5.66, 5.22, 29.89], [6.74, 3.97, 28.88], [6.73, 3.97, 26.91], [6.74, 3.97, 24.92], [4.49, 6.48, 23.95], [5.57, 5.24, 23.02], [5.54, 5.27, 20.8], [1.25, 10.22, 30.76], [2.34, 8.97, 29.89], [3.42, 7.73, 28.88], [3.41, 7.73, 26.91], [3.4, 7.72, 24.92], [1.17, 10.24, 23.96], [2.25, 9.01, 23.01], [2.18, 9.08, 20.74], [3.91, 9.28, 30.76], [4.99, 8.03, 29.89], [6.07, 6.79, 28.88], [6.07, 6.79, 26.91], [6.07, 6.78, 24.92], [3.82, 9.3, 23.96], [4.89, 8.05, 23.01], [4.79, 8.03, 20.77], [6.56, 8.34, 30.76], [0.35, 7.09, 29.89], [1.42, 5.85, 28.88], [1.42, 5.85, 26.91], [1.43, 5.85, 24.91], [6.47, 8.36, 23.95], [0.24, 7.12, 22.99], [0.1, 7.2, 20.8], [0.59, 2.71, 30.76], [1.67, 1.46, 29.89], [2.75, 0.22, 28.88], [2.75, 0.21, 26.91], [2.75, 0.22, 24.92], [0.52, 2.72, 23.95], [1.59, 1.46, 23.01], [1.67, 1.39, 20.74], [3.24, 1.77, 30.76], [4.33, 0.52, 29.89], [5.41, 9.61, 28.88], [5.41, 9.6, 26.91], [5.41, 9.6, 24.92], [3.17, 1.78, 23.95], [4.25, 0.53, 23.03], [4.35, 0.6, 20.78], [5.9, 0.83, 30.76], [6.99, 9.91, 29.89], [0.76, 8.67, 28.88], [0.76, 8.66, 26.91], [0.75, 8.66, 24.92], [5.82, 0.85, 23.96], [6.9, 9.93, 23.03], [6.82, 9.87, 20.77], [2.58, 4.59, 30.76], [3.67, 3.34, 29.89], [4.74, 2.09, 28.88], [4.74, 2.09, 26.91], [4.75, 2.09, 24.92], [2.5, 4.6, 23.95], [3.6, 3.35, 22.99], [3.76, 3.28, 20.79], [5.23, 3.65, 30.76], [6.32, 2.4, 29.89], [0.1, 1.16, 28.88], [0.09, 1.15, 26.91], [0.1, 1.16, 24.92], [5.16, 3.66, 23.95], [6.26, 2.42, 23.0], [6.36, 2.47, 20.75]], "relaxed_positions_A": [[0.0, 10.31, 7.64], [1.83, 2.57, 7.92], [7.3, 2.58, 10.48], [1.83, 0.0, 10.19], [0.0, 0.0, 13.06], [1.83, 2.58, 13.06], [7.33, 2.6, 15.57], [1.85, 10.35, 15.55], [-0.0, 0.61, 18.33], [2.21, 2.71, 18.57], [0.0, 5.15, 7.64], [1.83, 7.73, 7.92], [7.3, 7.75, 10.48], [1.83, 5.17, 10.19], [0.0, 5.16, 13.06], [1.83, 7.75, 13.06], [7.33, 7.8, 15.69], [1.82, 5.19, 15.6], [-0.07, 4.93, 18.39], [1.49, 7.67, 18.57], [3.65, 10.31, 7.64], [5.48, 2.57, 7.92], [3.65, 2.58, 10.48], [5.48, 0.0, 10.19], [3.65, 0.0, 13.06], [5.48, 2.58, 13.06], [3.66, 2.6, 15.7], [5.48, 10.35, 15.6], [3.7, 9.77, 18.33], [4.86, 2.41, 18.56], [3.65, 5.15, 7.64], [5.48, 7.73, 7.92], [3.65, 7.75, 10.48], [5.48, 5.17, 10.19], [3.65, 5.16, 13.06], [5.48, 7.75, 13.06], [3.66, 7.74, 15.58], [5.51, 5.19, 15.56], [3.71, 5.41, 18.39], [6.14, 7.95, 18.56], [7.16, 5.5, 30.57], [0.95, 4.25, 29.69], [2.03, 3.01, 28.69], [2.02, 3.01, 26.72], [2.03, 3.0, 24.72], [7.08, 5.51, 23.75], [0.87, 4.27, 22.8], [1.14, 4.1, 20.64], [1.85, 7.38, 30.57], [2.94, 6.13, 29.69], [4.02, 4.89, 28.69], [4.02, 4.88, 26.72], [4.02, 4.88, 24.73], [1.77, 7.4, 23.75], [2.85, 6.15, 22.81], [2.6, 6.35, 20.65], [4.51, 6.44, 30.57], [5.6, 5.19, 29.69], [6.67, 3.95, 28.69], [6.67, 3.94, 26.72], [6.68, 3.94, 24.73], [4.43, 6.45, 23.76], [5.51, 5.21, 22.81], [5.49, 5.22, 20.57], [1.19, 10.2, 30.57], [2.28, 8.95, 29.69], [3.35, 7.7, 28.69], [3.35, 7.7, 26.72], [3.34, 7.7, 24.73], [1.11, 10.21, 23.76], [2.19, 8.98, 22.79], [2.14, 9.03, 20.59], [3.84, 9.26, 30.57], [4.93, 8.01, 29.69], [6.01, 6.77, 28.69], [6.01, 6.76, 26.72], [6.01, 6.76, 24.73], [3.76, 9.27, 23.75], [4.83, 8.02, 22.79], [4.73, 7.98, 20.59], [6.5, 8.32, 30.57], [0.28, 7.07, 29.69], [1.36, 5.83, 28.69], [1.36, 5.82, 26.72], [1.36, 5.82, 24.72], [6.41, 8.33, 23.75], [0.18, 7.08, 22.79], [0.07, 7.09, 20.62], [0.52, 2.68, 30.57], [1.61, 1.43, 29.69], [2.69, 0.19, 28.69], [2.69, 0.19, 26.72], [2.69, 0.19, 24.73], [0.45, 2.7, 23.75], [1.53, 1.44, 22.8], [1.57, 1.39, 20.6], [3.18, 1.74, 30.57], [4.27, 0.5, 29.69], [5.35, 9.58, 28.69], [5.34, 9.58, 26.72], [5.34, 9.57, 24.72], [3.11, 1.75, 23.75], [4.19, 0.51, 22.8], [4.29, 0.65, 20.62], [5.84, 0.81, 30.57], [6.92, 9.89, 29.69], [0.7, 8.64, 28.69], [0.7, 8.64, 26.72], [0.69, 8.63, 24.72], [5.77, 0.82, 23.75], [6.84, 9.91, 22.81], [6.76, 9.76, 20.63], [2.52, 4.56, 30.57], [3.6, 3.31, 29.69], [4.68, 2.07, 28.69], [4.68, 2.07, 26.72], [4.68, 2.06, 24.72], [2.45, 4.58, 23.75], [3.54, 3.33, 22.79], [3.65, 3.3, 20.62], [5.17, 3.62, 30.57], [6.26, 2.37, 29.69], [0.03, 1.13, 28.69], [0.03, 1.13, 26.72], [0.04, 1.13, 24.73], [5.1, 3.64, 23.75], [6.19, 2.4, 22.79], [6.3, 2.46, 20.58]], "largest_force_eV_per_A": 0.055}, "run_times": ["structure search with the learned potential PET-MAD and D3 (128 atoms): 274 s on 16 vCPUs (AMD EPYC).", "r²SCAN+rVV10 relaxation of a slab in our DFT code, 4 runs (88 to 128 atoms): 36 to 1,765 s each on 16 vCPUs (AMD EPYC, Intel Xeon).", "r²SCAN+rVV10 single point of a slab in our DFT code, 5 runs (40 to 128 atoms): 46 to 487 s each on 16 vCPUs (AMD EPYC, Intel Xeon).", "r²SCAN+rVV10 relaxation of a slab in our DFT code (40 atoms): 99 s on 16 vCPUs (AMD EPYC)."]}